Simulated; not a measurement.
{"formula": "(H3O)Nd(SO4)2", "space_group": "P2_1/c", "property": "effective masses", "method": {"name": "r²SCAN+rVV10 without spin–orbit coupling or phonons, as the bare bands' conductivity masses, averaged over each edge's carriers at 300 K", "program": "Our DFT code and BoltzTraP2 26.3.1"}, "notes": ["The layers lie in the bc plane.", "A carrier's mass is the harmonic mean over directions.", "The distance to the next band is the least at one k-point, among the states within 0.1 eV of the edge.", "A density-of-states mass gives the effective density of states at 300 K, and can lie under the conductivity mass where a band isn't parabolic.", "Real 4f levels, which are left out, can lie within the gap, and then take the place of a band edge.", "Values are capped at 50 mₑ. A heavier mass is only rough, and the interpolation's noise can make it far too light.", "Coordinates of k are in the reciprocal axes of the conventional cell.", "The remaining notes are on the crystal's structure and ground state.", "The crystal lies 7 meV per atom above another structure of this formula, one from Alexandria in space group P2_1/c too but with its atoms arranged differently.", "A real form can lie above another if it is made at high pressure or temperature. DFT can also misrank two forms, as r²SCAN puts rutile above anatase, and hcp Co above bcc.", "Nd is calculated as trivalent, with its 4f electrons held in the core, so their moment and levels are left out. Its PAW file is pslibrary's, regenerated with an added f projector that was set by agreement with VASP.", "The gap in r²SCAN+rVV10 is usually too narrow, but the 4f levels that are left out, above all Pr's and Tb's, can really lie inside a wide gap, and make the real one narrower still."], "caution": "Some of these results are doubtful; see the notes after them.", "values": {"electron_mass_mₑ": 5.0, "electron_masses_by_direction_mₑ": {"along b": 2.8, "at 8° from the normal to the ab plane": 5.4, "at 8° from a": 18}, "electron_mass_within_layers_mₑ": 3.7, "electron_density_of_states_mass_mₑ": 6.5, "effective_density_of_conduction_states_at_300_K_per_cm3": 4.1e+20, "conduction_bottom_at": "zone-boundary point k = (0, 0.5, 0)", "distance_to_the_next_conduction_band_eV": 0.0, "hole_mass_mₑ": 16, "hole_masses_by_direction_mₑ": {"along c": 6.2, "along b": 46, "normal to the bc plane": "over 50"}, "hole_mass_within_layers_mₑ": 11, "hole_density_of_states_mass_mₑ": 14, "effective_density_of_valence_states_at_300_K_per_cm3": 1.3e+21, "valence_top_at": "Γ", "distance_to_the_next_valence_band_eV": 0.0}, "structure": {"cell": {"a": 8.597, "b": 6.967, "c": 10.619, "beta": 90.96}, "sites": [["Nd", "4e", 0.0586, 0.1688, 0.3456], ["H", "4e", 0.3525, 0.5304, 0.6601], ["H", "4e", 0.4105, 0.7443, 0.1297], ["H", "4e", 0.4667, 0.071, 0.8672], ["S", "4e", 0.1917, 0.6646, 0.3913], ["S", "4e", 0.2774, 0.3502, 0.0825], ["O", "4e", 0.1005, 0.5093, 0.323], ["O", "4e", 0.1326, 0.6781, 0.5199], ["O", "4e", 0.115, 0.0704, 0.5627], ["O", "4e", 0.1512, 0.6619, 0.8129], ["O", "4e", 0.2645, 0.1949, 0.1791], ["O", "4e", 0.3112, 0.2653, 0.9582], ["O", "4e", 0.3568, 0.6291, 0.392], ["O", "4e", 0.3836, 0, 0.6211], ["O", "4e", 0.4362, 0.628, 0.6662]], "relaxed_in": "r²SCAN+rVV10", "starting_structure": "a measured one from the Crystallography Open Database"}, "ground_state": {"method": "r²SCAN+rVV10", "program": "our DFT code", "energy_above_hull_meV_per_atom": 7, "magnetic_order_without_4f_moments": "none"}, "notes_on_the_results": {"notes": ["Two bands meet at the conduction bottom, to within 5 meV.", "Holes, whose edge lies at Γ: 6.24 mₑ along c, 46.2 along b and 170 normal to the bc plane, with a harmonic mean of 16.0. Within the layers the mass runs from 6.25 mₑ along c to 46.2 along b, with a harmonic mean of 11.0. Their density-of-states mass, with all bands and valleys, is 13.9 mₑ. At the edge's own wavevector, the next band lies 0.04 eV lower. Among the states within 0.1 eV of the edge, that vertical distance falls to zero.", "The remaining notes are on the crystal's structure and ground state.", "Its volume ends 7% smaller than in the measured structure from which it began. The calculation leaves out thermal and zero-point expansion.", "Started from a learned potential's guess instead, DFT relaxes the crystal into another form, with space group P2_1/c and 10.50 Å³ per atom, which is 12 meV per atom lower, and which the energy above the hull doesn't count."], "on_the_method": {"known_error": "We have no test on bands as narrow as its electrons' and holes', whose masses depend strongly on the functional, and whose real carriers often hop as small polarons."}}, "run_times": {"this_property": ["Our DFT code, r²SCAN+rVV10 single point with band energies, 6 runs (60 atoms, 18 k-points): from 15 s (bands at 1 k-point) to 2.1 min (bands at 257 k-points) on 16 vCPUs, summing to 7.8 min.", "BoltzTraP2, band interpolation and Boltzmann transport (60 atoms, 21 bands, 442 irreducible k-points): 6 s on 4 vCPUs (AMD EPYC).", "Together these used 2.1 vCPU-hours."]}}